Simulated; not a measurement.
{"property": "formation energy and charge levels of a defect in a 2D semiconductor or insulator", "host": "monolayer h-BN (honeycomb)", "formula": "BN", "defect": "Ag on a site of B", "symbol": "Ag_B", "series": ["Atoms on a site of B, in monolayer h-BN, with what is put in changing", "Monolayers with Ag on the site of a cation, with the host changing"], "method": "Plane-wave PAW DFT in our DFT code, on a free-standing monolayer that repeats only in its plane, with no symmetry and no vibrations. r²SCAN+rVV10 made 73 rough relaxations in a cell of 50 sites at one k-point, from different sites, remade bonds, random moves and net spins, and from the lowest neutral shapes among 120 relaxations in the learned potential PET-MAD and in another. r²SCAN+rVV10 relaxed the lowest few at each charge in the main cell of 162 sites at Γ, and HSE06, which has no dispersion here, relaxed the lowest few of those, and each charge's shape at the next. r²SCAN+rVV10 also tried HSE06's lowest. rev-vdW-DF2 relaxed only r²SCAN+rVV10's lowest, or failing that HSE06's. Each of these three functionals has its own lattice, which is held. Forces were brought under 0.025 eV/Å. The charges from −2 to +2 were tried. The screened hybrid is a single point on HSE06's structure. It is r²SCAN with a share of exact exchange that follows the sheet's calculated screening, from 18% at short range to 100% at long range. Spin–orbit coupling is only in the values that name it, which are single points with any moment along the normal. Each listed charge's lowest state in the main cell was tested by our DFT code's search for lower electronic states. A charged cell is corrected to a lone defect by our own form of the dielectric-slab correction (after Komsa and others, Phys. Rev. X 4, 031044), with r²SCAN+rVV10's static polarisabilities and the far atoms' potentials.", "lab_check_and_known_error": "This kind missed its lab check for levels, sites and ionisation energies, and passed it for the type of doping. The levels were measured by tunnelling in Mo and W dichalcogenides on substrates, while these sheets are free, and are themselves uncertain by 0.1 to 0.35 eV. With spin–orbit shifts added, HSE06's one-electron levels missed 21 measured depths by 0.30 eV on average (14% of the gap, against a mark of 10%), mostly by being shallower, and ordered 87% of clearly different pairs rightly. Its charge transition levels missed 12 by 0.29 eV (15%), the screened hybrid's by 0.27 (14%), and both ordered only 55% rightly. HSE06 had the measured type of doping in 24 of 26 cases, and the site, shape or spin in 10 of 14, some of them measured on thicker crystals, and two hosts' ionisation energies missed by 3% on average. Before doubtful measurements were set aside those were 25 of 29, 10 of 15 and, for three hosts, 6%. No formation energy was checked against a measurement. In r²SCAN+rVV10, and mostly in Mo and W dichalcogenides, a cell about twice as large moved formation energies and levels by 0.02 eV on average (under 1% of the mean energy or gap), though a shallow carrier's can move by 0.2. In that functional VASP repeated 49 formation energies to 0.02 eV on average (0.7% of their mean size), and 99 levels to under 0.01 eV (0.3% of the gap). In 59 cases from across this kind, a search with three times the starts found an HSE06 state that was over 0.1 eV lower (4% of a typical gap) at 10 of 195 charges, by up to 0.85 eV, though at none in a Mo or W dichalcogenide.", "definitions": "A defect counts as named while its guests stay near their sites and no other atom leaves its own by most of a bond. Other defects of the same atoms, such as swaps, weren't searched in full. Charge transition levels are thermodynamic, between the lowest shapes and spins found at each charge, and include the weakly screened energy of charging a sheet in vacuum. Of the band gaps, only the screened hybrid's and G₀W₀'s have that energy too, so a level just beyond another method's edge (a negative depth) can be inside a free sheet's gap. The screened hybrid's depths can be a few tenths of an eV too large, as its gap is mostly wider than G₀W₀'s and lacks spin–orbit coupling. A substrate or a dielectric would narrow the gap, and make donors and acceptors shallower. A carrier spreads over the cell if its mean weight on the outer half of the atoms is over 60% of that on all. A charge that is only such a carrier isn't counted, and a method that doesn't hold a charge has no value for its levels. A defect that is positive at mid-gap acts as a donor, and one that is negative as an acceptor, while a neutral one may still be a deep trap. There two charges are given where a level lies within 0.1 eV, and a neutral defect's spread carrier counts as given up. The screening length is 2π times the in-plane polarisability. One-electron levels are Kohn–Sham eigenvalues above that method's valence band, aligned by the far atoms with no charge correction. They're among the ten bands on either side of the last filled one, less those that spread over the cell. Without spin or spin–orbit coupling each holds two electrons. HSE06's solid reservoirs have r²SCAN+rVV10's cells, which are scaled to its own minimum unless they hold layers, chains or molecules. In a limit that is rich in one of the host's elements, the monolayer sets the other's, and no further compound is considered. A method in which the monolayer is unstable against its elements has no such limits. Heights count from the bent sheet, and nearest atoms are in Å from the defect's middle, with z along the normal. Moments are Hirshfeld's. A small v is a vacancy.", "notes": ["The bottom of this sheet's conduction band is a weakly bound state near the vacuum level, so depths from it are less sure.", "Ag_B(+1) has opposed moments in HSE06, which favours them, so it may be a broken-symmetry stand-in for the true spin state. Its largest moment is 0.6 μB there, and 0.5 in r²SCAN+rVV10.", "Ag_B(+1) bends or strains the whole cell, so its energy depends on the cell's size.", "Ag_B(-1) bends or strains the whole cell, so its energy depends on the cell's size.", "Ag_B(-2) bends or strains the whole cell, so its energy depends on the cell's size.", "At the charge +2, HSE06 didn't hold a further hole at the defect."], "host_values": {"lattice_constants_Å": {"HSE06": [2.495], "r²SCAN+rVV10": [2.499], "rev-vdW-DF2": [2.509]}, "bonds_in_HSE06_Å": {"B–N": [1.44]}, "band_gap_eV": {"HSE06": 5.67, "screened hybrid": 7.72, "r²SCAN+rVV10": 5.21, "rev-vdW-DF2": 4.36, "r²SCAN+rVV10 with spin–orbit coupling": 5.21, "G₀W₀ from r²SCAN, on HSE06's structure": 7.34}, "valence_band_from_the_vacuum_eV": {"HSE06": -6.57, "screened hybrid": -7.85, "r²SCAN+rVV10": -6.04, "rev-vdW-DF2": -5.97, "r²SCAN+rVV10 with spin–orbit coupling": -6.04}, "static_screening_length_in_r²SCAN+rVV10_Å": 8.6, "formation_energy_eV_per_formula_unit": {"HSE06": -2.67, "r²SCAN+rVV10": -2.69, "rev-vdW-DF2": -2.55}}, "formation_energy_when_neutral_eV": {"caution": "Some of these results are doubtful; see the notes after them.", "from fcc Ag and α-B": {"HSE06": 9.6, "r²SCAN+rVV10": 9.39, "rev-vdW-DF2": 9.07}, "on the two limits": "They are lower bounds, since a guest's own compounds with the host's elements may form first, which can raise them by several eV.", "B-rich, with Ag from fcc Ag": {"HSE06": 9.6, "r²SCAN+rVV10": 9.39, "rev-vdW-DF2": 9.07}, "N-rich, with Ag from fcc Ag": {"HSE06": 6.93, "r²SCAN+rVV10": 6.7, "rev-vdW-DF2": 6.52}, "notes_on_the_results": {"caution": ["The defect bends or strains the whole cell, so its energies depend on the cell's size, and a substrate would change them."]}}, "charge_with_the_Fermi_level_at_mid_gap": {"HSE06": "0", "screened hybrid": "0", "r²SCAN+rVV10": "0", "rev-vdW-DF2": "0"}, "charges_stable_within_the_gap": {"HSE06": [0, -1], "screened hybrid": [1, 0, -1, -2]}, "charge_transition_levels": [{"transition": "(+1/0)", "caution": "Some of these results are doubtful; see the notes after them.", "from_the_vacuum_eV": {"HSE06": -6.92, "screened hybrid": -6.95, "r²SCAN+rVV10": -6.72, "r²SCAN+rVV10 with spin–orbit coupling": -6.72}, "above_the_valence_band_eV": {"HSE06": -0.35, "screened hybrid": 0.9, "r²SCAN+rVV10": -0.68, "r²SCAN+rVV10 with spin–orbit coupling": -0.68}, "below_the_conduction_band_eV": {"HSE06": 6.02, "screened hybrid": 6.82, "r²SCAN+rVV10": 5.88, "r²SCAN+rVV10 with spin–orbit coupling": 5.88}, "notes_on_the_results": {"caution": ["At the charge +1 the carrier is lower when spread over the cell in r²SCAN+rVV10, where a higher state that holds it is counted."]}}, {"transition": "(0/-1)", "from_the_vacuum_eV": {"HSE06": -3.35, "screened hybrid": -3.35, "r²SCAN+rVV10": -3.24, "rev-vdW-DF2": -3.54, "r²SCAN+rVV10 with spin–orbit coupling": -3.24}, "above_the_valence_band_eV": {"HSE06": 3.22, "screened hybrid": 4.5, "r²SCAN+rVV10": 2.81, "rev-vdW-DF2": 2.44, "r²SCAN+rVV10 with spin–orbit coupling": 2.8}, "below_the_conduction_band_eV": {"HSE06": 2.45, "screened hybrid": 3.22, "r²SCAN+rVV10": 2.4, "rev-vdW-DF2": 1.93, "r²SCAN+rVV10 with spin–orbit coupling": 2.4}}, {"transition": "(-1/-2)", "from_the_vacuum_eV": {"HSE06": -0.87, "screened hybrid": -0.9, "r²SCAN+rVV10": -0.71, "rev-vdW-DF2": -0.97, "r²SCAN+rVV10 with spin–orbit coupling": -0.7}, "above_the_valence_band_eV": {"HSE06": 5.69, "screened hybrid": 6.94, "r²SCAN+rVV10": 5.33, "rev-vdW-DF2": 5.0, "r²SCAN+rVV10 with spin–orbit coupling": 5.34}, "below_the_conduction_band_eV": {"HSE06": -0.03, "screened hybrid": 0.78, "r²SCAN+rVV10": -0.13, "rev-vdW-DF2": -0.64, "r²SCAN+rVV10 with spin–orbit coupling": -0.14}}], "agreement_of_the_methods": "HSE06, r²SCAN+rVV10 and rev-vdW-DF2 agree on the sign of the formation energy from the elements, and span 0.53 eV, or 6% of the largest. HSE06, screened hybrid, r²SCAN+rVV10 and rev-vdW-DF2 agree on its charge at mid-gap. From the vacuum, the 3 functionals' (+1/0) levels span 0.23 eV, or 4% of HSE06's gap. From the vacuum, the 4 functionals' (0/-1) levels span 0.30 eV, or 5% of HSE06's gap. From the vacuum, the 4 functionals' (-1/-2) levels span 0.26 eV, or 5% of HSE06's gap.", "states": [{"charge": 1, "method": "HSE06", "net_spin_μB": 1, "structure": "One Ag lies 1.58 Å along the normal from a site of B, with 3 N at 2.10 and 2.14 (×2) Å. The sheet bends by 0.8 Å across the cell.", "largest_moments_μB": ["N 0.57", "N 0.57", "N -0.49", "Ag 0.11"], "Bader_charges_e": ["Ag +0.80"], "one_electron_levels_in_the_gap_eV": {"HSE06": ["1.03: up, empty, 73% on N, 15% on Ag, 12% on B", "3.46: up, empty, 77% on Ag, 16% on N, 7% on B", "5.60: up, empty, 67% on B, 28% on N, 5% on Ag", "5.66 (×2): up, empty, 68% on B, 27% on N", "0.78: down, empty, 75% on N, 13% on Ag, 12% on B", "1.67: down, empty, 74% on N, 13% on Ag, 13% on B", "3.53: down, empty, 77% on Ag, 16% on N, 7% on B", "5.63 (×2): down, empty, 70% on B, 26% on N"], "r²SCAN+rVV10 with spin–orbit coupling": ["0.06: empty", "0.12: empty", "0.79: empty", "2.86: empty", "2.99: empty", "4.96 (×2): empty", "5.03 (×2): empty", "5.06 (×2): empty", "5.18 (×2): empty"]}, "charge_correction_eV": 0.94, "nearest_atoms": ["Ag 0.00 0.01 -2.34", "N 0.00 1.66 -1.03", "N -1.47 -0.85 -1.05", "N 1.47 -0.85 -1.05", "B -1.29 2.19 -0.62", "B 1.28 -2.22 -0.62", "B 1.28 2.19 -0.63", "B -1.28 -2.22 -0.62", "B -2.56 -0.01 -0.62", "B 2.56 -0.02 -0.62", "N 0.00 -2.89 -0.53", "N 2.50 1.42 -0.53", "N -2.50 1.42 -0.53"], "next_states_found": [{"higher_by_eV": {"HSE06": 0.12}, "net_spin_μB": 3, "structure": "One Ag lies 1.65 Å along the normal from a site of B, with 3 N at 2.17 Å. The sheet bends by 0.8 Å across the cell."}]}, {"charge": 0, "method": "HSE06", "net_spin_μB": 2, "structure": "One Ag lies 1.50 Å along the normal from a site of B, with 3 N at 2.08 Å. The sheet bends by 0.8 Å across the cell.", "largest_moments_μB": ["Ag 0.44", "N 0.41", "N 0.41", "N 0.41"], "Bader_charges_e": ["Ag +0.78"], "one_electron_levels_in_the_gap_eV": {"HSE06": ["4.06: up, empty, 76% on Ag, 16% on N, 8% on B", "0.12: down, filled, 81% on N, 11% on B, 8% on Ag", "2.58 (×2): down, empty, 66% on N, 23% on Ag, 11% on B", "4.32: down, empty, 75% on Ag, 17% on N, 8% on B"], "r²SCAN+rVV10 with spin–orbit coupling": ["0.05: filled", "0.15 (×2): filled", "1.69: empty", "1.75: empty", "3.32: empty", "3.67: empty"]}, "nearest_atoms": ["Ag 0.00 0.00 -2.29", "N 0.00 1.67 -1.04", "N 1.45 -0.83 -1.04", "N -1.45 -0.83 -1.04", "B -1.27 2.20 -0.68", "B 1.28 -2.20 -0.68", "B 2.54 -0.01 -0.68", "B 1.27 2.20 -0.68", "B -2.54 -0.01 -0.68", "B -1.28 -2.20 -0.68", "N 2.51 1.45 -0.62", "N -2.50 1.45 -0.62", "N 0.00 -2.89 -0.62"], "next_states_found": [{"higher_by_eV": {"HSE06": 0.32}, "net_spin_μB": 0, "structure": "One Ag lies 1.50 Å along the normal from a site of B, with 3 N at 2.07 (×2) and 2.12 Å. The sheet bends by 0.9 Å across the cell. Its moments are opposed (a broken-symmetry state), so this isn't a true gap between multiplets."}]}, {"charge": -1, "method": "HSE06", "net_spin_μB": 1, "structure": "One Ag lies 1.52 Å along the normal and 0.08 Å sideways from a site of B, with 3 N at 2.08 (×2) and 2.14 Å. The sheet bends by 1.0 Å across the cell.", "largest_moments_μB": ["Ag 0.32", "N 0.28", "N 0.28"], "Bader_charges_e": ["Ag +0.68"], "one_electron_levels_in_the_gap_eV": {"HSE06": ["0.00 (×2): up, filled, 82% on N, 16% on B", "0.57 (×2): up, filled, 78% on N, 14% on B, 8% on Ag", "0.91: up, filled, 72% on N, 14% on Ag, 14% on B", "1.42: up, filled, 61% on N, 30% on Ag, 9% on B", "2.13: up, filled, 63% on N, 25% on Ag, 11% on B", "5.07: up, empty, 69% on Ag, 19% on N, 11% on B", "0.07: down, filled, 82% on N, 16% on B", "0.73: down, filled, 73% on N, 16% on B, 11% on Ag", "0.77: down, filled, 73% on N, 16% on B, 11% on Ag", "1.09: down, filled, 76% on N, 13% on B, 11% on Ag", "2.45: down, filled, 63% on N, 26% on Ag, 11% on B", "3.70: down, empty, 58% on N, 32% on Ag, 10% on B", "5.18: down, empty, 66% on Ag, 21% on N, 13% on B"], "r²SCAN+rVV10 with spin–orbit coupling": ["0.05: filled", "0.09: filled", "0.61: filled", "0.66: filled", "0.76: filled", "0.81: filled", "0.96: filled", "1.11: filled", "1.66: filled", "2.29: filled", "2.53: filled", "2.85: empty", "4.37: empty", "4.53: empty"]}, "charge_correction_eV": 0.88, "nearest_atoms": ["Ag 0.04 0.02 -2.44", "N 0.00 1.64 -1.14", "N 1.43 -0.82 -1.15", "N -1.57 -0.91 -1.37", "B -1.28 2.15 -0.82", "B 1.23 -2.19 -0.83", "B 1.23 2.19 -0.75", "B 2.51 -0.03 -0.75", "B -2.59 -0.09 -0.89", "B -1.37 -2.20 -0.89", "N -2.54 1.40 -0.80", "N -0.06 -2.90 -0.80", "N 2.49 1.43 -0.67"]}, {"charge": -2, "method": "HSE06", "net_spin_μB": 0, "structure": "One Ag lies 1.71 Å along the normal from a site of B, with 3 N at 2.21 Å. The sheet bends by 1.2 Å across the cell.", "Bader_charges_e": ["Ag +0.49"], "one_electron_levels_in_the_gap_eV": {"HSE06": ["0.50 (×2): filled, 70% on N, 17% on B, 13% on Ag", "0.57 (×3): filled, 60% on Ag, 33% on N, 7% on B", "1.86 (×2): filled, 61% on N, 20% on B, 18% on Ag", "2.21: filled, 66% on N, 19% on Ag, 14% on B", "3.57 (×2): filled, 59% on N, 31% on Ag, 10% on B", "5.65: empty, 64% on Ag, 20% on N, 15% on B"], "r²SCAN+rVV10 with spin–orbit coupling": ["0.52 (×4): filled", "0.76 (×2): filled", "0.97 (×2): filled", "1.09 (×2): filled", "1.86 (×2): filled", "1.98 (×2): filled", "2.28 (×2): filled", "3.69 (×2): filled", "3.75 (×2): filled", "5.06 (×2): empty"]}, "charge_correction_eV": 3.64, "nearest_atoms": ["Ag 0.00 0.00 -2.75", "N 0.00 1.71 -1.35", "N 1.48 -0.85 -1.36", "N -1.50 -0.87 -1.39", "B 2.52 -0.05 -0.92", "B 1.22 2.21 -0.92", "B -1.22 2.20 -0.93", "B 1.30 -2.16 -0.93", "B -2.53 -0.05 -0.94", "B -1.31 -2.16 -0.94"]}], "lowest_neutral_shapes_of_the_search": [{"method": "r²SCAN+rVV10, roughly, in the small cell", "above_the_lowest_eV": 0.0, "net_spin_μB": 2, "structure": "One Ag lies 1.49 Å along the normal from a site of B, with 3 N at 2.08 Å. The sheet bends by 0.5 Å across the cell."}, {"method": "r²SCAN+rVV10, roughly, in the small cell", "above_the_lowest_eV": 1.26, "net_spin_μB": 0, "structure": "One Ag lies 0.37 Å sideways from a site of B, with 4 N at 1.93 (×3) and 2.38 Å and 4 B at 2.31 (×2) and 2.72 (×2) Å. The sheet bends by 0.9 Å across the cell."}], "run_times": ["r²SCAN+rVV10 single point in our DFT code (50 atoms): 9 s on 4 vCPUs (AMD EPYC).", "r²SCAN+rVV10 rough relaxations of the search, up to eight in turn, in our DFT code, 17 runs (50 atoms): 43 to 1,664 s each on 4 vCPUs (AMD EPYC, Intel Xeon).", "relaxations with a learned potential, and not DFT (50 atoms): 11 s on one shared H100.", "relaxations with the learned potential PET-MAD, and not DFT (50 atoms): 70 s on 16 vCPUs (Intel Xeon).", "r²SCAN+rVV10 single point in our DFT code, 6 runs (162 atoms): 28 to 199 s each on 16 vCPUs (AMD EPYC, Intel Xeon).", "r²SCAN+rVV10 relaxation in our DFT code, 7 runs (162 atoms): 127 to 244 s each on 16 vCPUs (AMD EPYC).", "HSE06 single point in our DFT code (162 atoms): 16 s on one H200.", "HSE06 relaxation in our DFT code, 12 runs (162 atoms): 18 to 34 s each on one H200.", "HSE06 search for a lower electronic state in our DFT code, 5 runs (162 atoms): 31 to 115 s each on one H200.", "r²SCAN+rVV10 search for a lower electronic state in our DFT code, 4 runs (162 atoms): 174 to 266 s each on 16 vCPUs (AMD EPYC).", "screened hybrid single point in our DFT code (162 atoms): 33 s on one H200.", "screened hybrid single point with a search for a lower electronic state in our DFT code, 4 runs (162 atoms): 51 to 99 s each on one H200.", "rev-vdW-DF2 single point in our DFT code (162 atoms): 27 s on 16 vCPUs (AMD EPYC).", "rev-vdW-DF2 relaxation with a search for a lower electronic state in our DFT code, 4 runs (162 atoms): 205 to 412 s each on 16 vCPUs (AMD EPYC).", "r²SCAN+rVV10 spin–orbit single point in our DFT code (162 atoms): 14 s on one H200.", "r²SCAN+rVV10 spin–orbit single point with a search for a lower electronic state in our DFT code, 4 runs (162 atoms): 17 to 38 s each on one H200."]}